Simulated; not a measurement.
{"property": "capture of carriers at a defect's level", "host": "β-Ga₂O₃", "formula": "Ga2O3", "space_group": "C2/m", "defect": "C on a site of O next to In on a site of Ga", "symbol": "C_O–In_Ga", "level": "(+3/+2)", "lies_on": "site 1 of O's 3 kinds (3 Ga at a mean 1.91 Å in the crystal) and site 2 of Ga's 2 kinds (6 O at a mean 2.00 Å in the crystal)", "method": "Every value is calculated by DFT, and not measured, in our plane-wave PAW DFT code. Each is under its method's name: the screened hybrid HSE06; DD-r²SCAN, which is r²SCAN with a share of 1/ε∞ = 0.265 of unscreened exact exchange; the middle-range hybrid HISS; or plain r²SCAN, whose gap is too narrow. The cell has 170 sites, on r²SCAN's lattice, with one mean-value k-point and smooth cutoffs centred on 510 eV (HSE06 and HISS) and 540 eV (DD-r²SCAN and r²SCAN). Each charge's start came from a search of many sites, shapes and spins in r²SCAN and HSE06, on an earlier build. HSE06 relaxed those starts. To find two states that a downhill path joins, one charge's structure is then given the other charge and relaxed. Each method relaxed both states at those spins, and followed each along the line through the minima, with closed shells kept unpolarised. Lower electronic states were searched for at both minima's structures, and not at the other points. The points take a looser SCF tolerance than the default, which moved a test's energy by under 0.2 meV. Where the carrier leaves its orbital on the defect, the difference of the two curves is extended as a straight line. Levels have Kumagai and Oba's correction (Phys. Rev. B 89, 195205), and count from that method's own band edges. The ions beyond the cell are added, as a second vibration that a point charge displaces, to the relaxation energies, Huang–Rhys factors, light, barriers and cross-sections. Cross-sections follow Alkauskas, Yan and Van de Walle (Phys. Rev. B 90, 075202), on each method's anharmonic curves. All take HSE06's electron–phonon coupling with the bands within 26 meV of the edge, uncorrected for the cell's charge, and a point charge's Sommerfeld factor at HSE06's harmonic mean mass. That analysis is by our own code. There is no spin–orbit coupling, dispersion term, vibrational entropy or narrowing of the gap by vibrations.", "lab_check": {"result": "This kind missed most of the marks that were set before it was compared with measurements. Only its levels passed. The figures are HSE06's, mostly for Si, Ge and GaN, and no gate oxide or silicon nitride was checked.", "levels": "Passed in HSE06 and DD-r²SCAN, and missed in the other two. 55 of 57 were found, and missed by 0.13 eV on average (10% of the gap), and by up to 0.67. DD-r²SCAN's missed by 0.13, HISS's by 0.18 and r²SCAN's by 0.28. Differences within a host missed by 0.14 eV, which is 90% of their mean size, though those over 0.2 eV had the right sign in 93% of pairs. The only three in oxides (Ga₂O₃ and ZnO) were all about 0.4 eV too shallow (34 to 71% of their depth). HSE06's gaps of GaN and AlN are 8% too narrow, and the other hybrids' 5 to 16% too wide. Oxides' gaps may be further off.", "relaxation_energies": "Missed. 20 were too large by 0.17 eV on average (53% of the measured mean), as an offset and not a factor, and the other hybrids' were larger still. In GaN about 0.07 eV of that comes from how the measured ones are defined. Changes within a host were good to 28%, and those over 0.1 eV had the right sign in 96% of pairs. Ten phonon energies were 37% too low, largely as they leave out the ions beyond the cell.", "light": "Missed. All 16 energies were too low, by 0.45 eV on average (17%; DD-r²SCAN's missed by 12% and HISS's by 11%) and by up to 1.3 in ZnO, though changes over 0.2 eV within a host all had the right sign. Ten widths in GaN were within 11% on average, but their order was unreliable.", "cross_sections": "Missed badly. 30 of 44 got a value. The 16 that release under three times their relaxation energy were off by a median factor of 10, and by up to 10⁵. The other 14 were off by a median factor of about 6,000, and by up to 10¹⁰ or more, nearly all too low, as were all 7 at attractive centres.", "barriers": "Missed. The cross-sections' own had a value for only 11, which missed by 0.02 eV on average, or as much as their size. Of the 16 classical barriers on the curves, 8 were under 0.1 eV, and the rest were 0.12 to 2.3 eV. So a high barrier or a small cross-section here doesn't show that the real capture is slow."}, "known_error": "A random sample, of 69 levels of 25 defects, was repeated in HSE06 in a cell about twice as large, at one k-point. In gaps over 2 eV the levels moved by 0.3% of the gap on average, the relaxation energies by 1.5% of their mean and the barriers by 5% of theirs. In narrower gaps those were 1.3%, 7% and 27%, the last mostly in a few cases. Cross-sections typically moved under twofold, but at worst by over 10⁵ (in Ge). By the later, fuller set of those repeats, about one in nine distances between the minima, and one in seven Huang–Rhys factors, moved by 10% or more. Searching 26 crossings in all coordinates changed their barriers by about 20% of their mean, and lowered 5 by over 0.1 eV. In a small cell, VASP's HSE06 repeated 172 sums of the two relaxation energies to 0.3% of their mean in the wider gaps, and to 0.5% in the narrower. In one more it ended in another electronic state, and was 55% higher. A barrier that rests on an extended curve is rough. Searching 61 defects again, with three times the random moves, found a lower state at 7 of their 183 stable charges (4%).", "definitions": "Q is the mass-weighted distance along the straight line from the higher charge's minimum (x = 0) to the lower's (x = 1). A charge's relaxation energy is its energy at the other's structure above its own minimum. Its phonon energy is from the cell's curvature along Q about that minimum, and its Huang–Rhys factor counts the phonons in its relaxation. A barrier on the curves is the least classical energy at which the two states meet, with the carrier at its band's edge. Tunnelling or a crossing off the line can make a real activation energy far lower, and a repulsive centre's field adds to it. Marcus's is (released − λ)²/4λ, for the mean relaxation energy λ, where the two are within twofold. A capture is inverted if it releases more than the final charge's relaxation energy. Light's energies are vertical ones, between the level and that band's edge. They're given where they lie in the gap and both charges keep the carrier on the defect, and don't show that it glows. A width is at half height, for a Gaussian. It takes one vibration along the line for all those in the cell, and so is narrower than they would give wherever soft and stiff ones both take part. A cross-section is for direct capture by many phonons alone, into one final structure, and is the coefficient over √(3kT/m), with the density-of-states mass. It leaves out capture through excited or hydrogen-like states, other vibrations, Auger capture and light, so a real one can be far larger. The carrier is taken to be in its band, though many oxides trap holes by themselves. A host's atom between the sites, with an empty site beside it, has sometimes just swung aside by about 1 Å, with its bonds whole. A small v is a vacancy.", "notes_with_values_in_HSE06_unless_they_name_another_method": ["In this host HSE06 traps a hole with no defect, about 0.24 eV from its band's edge. So a defect binds one only by as much as its level is deeper than that.", "Some of these results are doubtful; see the notes after them."], "band_gap_eV": {"HSE06": 4.21, "DD-r²SCAN": 5.54, "HISS": 5.39, "r²SCAN": 3.02}, "level_above_valence_band_eV": {"HSE06": 2.62, "DD-r²SCAN": 3.46, "HISS": 3.35, "r²SCAN": 1.78}, "distance_between_the_minima_u½Å": {"HSE06": 3.1, "DD-r²SCAN": 3.18, "HISS": 3.28, "r²SCAN": 3.07}, "longest_move_of_an_atom_Å": {"HSE06": 0.19, "DD-r²SCAN": 0.19, "HISS": 0.19, "r²SCAN": 0.19}, "part_of_each_relaxation_energy_from_ions_beyond_the_cell_eV": 0.3, "states": [{"charge": 3, "net_spin_μB": 1, "structure_in_HSE06": "One C lies between the sites, with 2 O at 1.36 to 1.39 Å, 1 Ga at 2.03 Å and 1 In at 2.45 Å. One In lies on a 6-fold site of Ga, with 5 O at 2.02 to 2.20 Å and 1 C at 2.45 Å. A 3-fold site of O is empty, 1.65 Å from the C and 2.09 Å from the In. Those two atoms are 2.45 Å apart. Of the host's other atoms, these have drawn apart: O–Ga from 1.94 to 2.55 Å and Ga–O from 1.94 to 2.97 Å.", "relaxation_energy_eV": {"HSE06": 1.29, "DD-r²SCAN": 1.39, "HISS": 1.43, "r²SCAN": 1.21}, "phonon_energy_meV": {"HSE06": 28, "DD-r²SCAN": 29, "HISS": 28, "r²SCAN": 28}, "Huang_Rhys_factor": {"HSE06": 39.0, "DD-r²SCAN": 42.0, "HISS": 45.0, "r²SCAN": 37.0}}, {"charge": 2, "net_spin_μB": 0, "structure_in_HSE06": "One C lies between the sites, with 2 O at 1.43 to 1.48 Å, 1 Ga at 1.99 Å and 1 In at 2.17 Å. One In lies on a 6-fold site of Ga, with 5 O at 2.07 to 2.28 Å and 1 C at 2.17 Å. A 3-fold site of O is empty, 1.56 Å from the C and 1.92 Å from the In. Those two atoms are 2.17 Å apart. Of the host's other atoms, these have drawn apart: O–Ga from 1.94 to 2.60 Å and Ga–O from 1.94 to 2.80 Å.", "relaxation_energy_eV": {"HSE06": 1.3, "DD-r²SCAN": 1.42, "HISS": 1.5, "r²SCAN": 1.16}, "phonon_energy_meV": {"HSE06": 33, "DD-r²SCAN": 34, "HISS": 35, "r²SCAN": 32}, "Huang_Rhys_factor": {"HSE06": 34.0, "DD-r²SCAN": 36.0, "HISS": 38.0, "r²SCAN": 31.0}}], "electron_capture": {"reaction": "C_O–In_Ga(+3) + e⁻ → C_O–In_Ga(+2)", "centre": "attractive", "energy_released_eV": {"HSE06": 1.59, "DD-r²SCAN": 2.08, "HISS": 2.04, "r²SCAN": 1.24}, "barrier_rests_on_an_extended_curve_in": "HSE06 and r²SCAN", "barrier_on_the_curves_eV": {"HSE06": 0.02, "HISS": 0.06, "r²SCAN": 0.0}, "Marcus's_barrier_eV": {"HSE06": 0.02, "DD-r²SCAN": 0.08, "HISS": 0.06, "r²SCAN": 0.0}, "emitted_light_eV": {"HSE06": 0.29, "DD-r²SCAN": 0.66, "HISS": 0.54, "r²SCAN": 0.08}, "absorbed_light_that_frees_the_carrier_eV": {"HSE06": 2.88, "DD-r²SCAN": 3.47, "HISS": 3.47, "r²SCAN": 2.46}, "doubts_on_the_cross_section": "A value over 1.6e-13 cm² passes what s-wave scattering allows at 300 K, so it only shows that the capture is very fast.", "direct_multiphonon_cross_section_at_300_K_cm²": {"HSE06": 5e-13, "DD-r²SCAN": 7.4e-14, "HISS": 2e-13, "r²SCAN": 8.3e-13}, "its_range_among_the_hybrids_in_decades": 0.8, "in_HSE06": {"coupling_eV_per_u½Å": 0.055, "coupling_taken_at": "C_O–In_Ga(+2)", "Sommerfeld_factor_at_300_K": 23.0, "coefficient_at_300_K_cm³_per_s": 1.1e-05, "cross_section_cm²": {"150 K": 8.9e-13, "450 K": 3.5e-13}, "its_activation_energy_near_300_K_eV": -0.02}}, "hole_capture": {"reaction": "C_O–In_Ga(+2) + h⁺ → C_O–In_Ga(+3)", "centre": "repulsive", "energy_released_eV": {"HSE06": 2.62, "DD-r²SCAN": 3.46, "HISS": 3.35, "r²SCAN": 1.78}, "barrier_on_the_curves_eV": {"r²SCAN": 0.08}, "Marcus's_barrier_eV": {"HSE06": 0.34, "DD-r²SCAN": 0.75, "HISS": 0.6, "r²SCAN": 0.07}, "emitted_light_eV": {"HSE06": 1.33, "DD-r²SCAN": 2.07, "HISS": 1.92, "r²SCAN": 0.57}, "its_width_at_0_K_eV": {"HSE06": 0.54, "DD-r²SCAN": 0.56, "HISS": 0.56}, "absorbed_light_that_frees_the_carrier_eV": {"HSE06": 3.92, "DD-r²SCAN": 4.89, "HISS": 4.85, "r²SCAN": 2.94}, "doubts_on_the_cross_section": "A point charge overstates the repulsion of so heavy or weakly screened a carrier.", "direct_multiphonon_cross_section_at_300_K_cm²": {"HSE06": "under 1e-24", "DD-r²SCAN": "under 1e-24", "HISS": "under 1e-24", "r²SCAN": 4.3e-24}, "in_HSE06": {"coupling_eV_per_u½Å": 0.016, "coupling_taken_at": "C_O–In_Ga(+3)", "Sommerfeld_factor_at_300_K": 2.8e-09}}, "agreement_between_methods": {"the_level_lies": {"in the gap's upper half": "HSE06, DD-r²SCAN, HISS and r²SCAN"}, "the_lower_barrier_on_the_curves_is": {"the electron's": "HSE06, DD-r²SCAN, HISS and r²SCAN"}, "the_electron's_capture_is": {"inverted": "HSE06, DD-r²SCAN, HISS and r²SCAN"}, "the_hole's_capture_is": {"inverted": "HSE06, DD-r²SCAN, HISS and r²SCAN"}, "range_of_λ_among_the_hybrids_as_percent_of_its_mean": 12}, "atoms_in_HSE06": {"orbital_that_takes_the_carrier": "By Löwdin's projections at x = 0.5 and one k-point, which can make like atoms differ, it has 45% on C1 (mostly p), 11% on In1 (mostly p), 11% on O2 (mostly p) and 6% on O1 (mostly p), and 1% on the half of the atoms that is furthest from the defect.", "bonds_and_near_distances_that_change_most_Å_from_+3_to_+2": ["C1–In1 2.454 → 2.166", "O2–C1 1.392 → 1.485", "Ga3–O2 1.918 → 1.833", "Ga4–O6 2.063 → 1.984", "O2–In1 2.204 → 2.280", "O1–C1 1.361 → 1.432"], "columns": "atom | place at x = 0, in Å from the defect's middle | move to x = 1, in Å | moments at x = 0 and 1, in μB | Bader charges likewise", "nearest_atoms": ["C1 | 0.66 0.34 -0.95 | -0.11 0.00 0.11 | 0.47 0.00 | 0.61 0.16", "In1 | -0.56 0.59 1.16 | 0.10 -0.12 -0.09 | 0.07 0.00 | 1.95 1.80", "O1 | 2.01 0.36 -1.17 | -0.05 -0.02 0.05 | 0.10 0.00 | -1.28 -1.25", "O2 | 0.19 1.61 -0.65 | -0.03 0.15 -0.06 | 0.13 0.00 | -1.24 -1.20", "Ga1 | -0.51 -0.81 -2.15 | 0.00 0.08 0.01 | 0.04 0.00 | 1.83 1.78", "O3 | -2.45 0.58 0.44 | 0.00 0.00 0.06 | 0.00 0.00 | -1.32 -1.33", "O4 | -0.64 2.26 2.40 | 0.02 -0.07 -0.06 | 0.00 0.00 | -1.33 -1.33", "O5 | -0.64 -1.07 2.42 | 0.02 -0.02 0.07 | 0.01 0.00 | -1.32 -1.33", "O6 | 1.48 0.59 1.76 | 0.09 0.01 0.11 | 0.02 0.00 | -1.33 -1.34", "Ga2 | -0.51 -2.67 1.20 | 0.00 0.02 0.02 | 0.01 0.00 | 2.00 1.99", "Ga3 | -0.67 2.11 -2.28 | 0.00 0.02 -0.01 | 0.03 0.00 | 1.98 1.98", "Ga4 | 1.31 2.14 3.11 | 0.00 -0.02 0.00 | 0.00 0.00 | 2.05 2.05"]}, "curves_in_HSE06": {"columns": "x | Q in u½Å | the cell's energy in eV above its own minimum, of C_O–In_Ga(+3) | of C_O–In_Ga(+2). Brackets mark a point that the curve leaves out, as one charge's electrons are changing their state there or before it, and a dash one that wasn't obtained.", "points": ["-1.83 | -5.69 | 2.486 | –", "-1.31 | -4.07 | 1.385 | (3.004)", "-0.84 | -2.60 | 0.584 | (2.346)", "-0.39 | -1.20 | 0.130 | (1.664)", "0.00 | 0.00 | 0.000 | 1.005", "0.25 | 0.78 | 0.058 | 0.606", "0.50 | 1.55 | 0.236 | 0.286", "0.75 | 2.33 | 0.545 | 0.075", "1.00 | 3.10 | 0.991 | 0.000", "1.35 | 4.17 | 1.855 | 0.161", "1.66 | 5.14 | 2.906 | 0.621", "1.97 | 6.10 | 4.220 | 1.421", "2.28 | 7.07 | (5.769) | 2.625"]}, "host_crystal": {"primitive_cell_Å": ["0.0000 3.0398 0.0000", "-1.3888 0.0000 5.6410", "6.1283 -1.5199 0.0022"], "supercell_matrix": [[-2, -2, -1], [-4, 1, 0], [1, -1, -2]], "nearest_image_Å": 12.6, "means_over_directions_in_r²SCAN": {"optical_permittivity": 3.78, "static_permittivity": 11.0, "mean_longitudinal_optical_phonon_meV": 80}, "masses_of_one_band_and_valley_in_HSE06": {"electron": {"density_of_states": 0.27, "harmonic_mean": 0.27}, "hole": {"density_of_states": 3.7, "harmonic_mean": 3.6}}}, "notes_on_the_results": {"notes_with_values_in_HSE06_unless_they_name_another_method": ["In C_O–In_Ga(+3), C has left its site.", "This C_O–In_Ga(+2) lies 0.41 eV above the lowest that was found at that charge, and so is metastable. The level between the two charges' lowest states is at 2.21 eV from the valence band's edge.", "In C_O–In_Ga(+2), C has left its site.", "In the search for starts this pair at +3 and +2 lay above its separated parts at every Fermi level, so there it isn't bound, and would last only while they can't move."]}, "run_times": ["HSE06 relaxation and search for lower electronic states in our DFT code, 4 runs (170 atoms): 21 to 30 s each on one H100.", "HSE06 in our DFT code: both charges' relaxations, the points of both curves, and the searches for lower electronic states (170 atoms): 206 s on one H100.", "HSE06 relaxation of the perfect supercell, and band edges in the primitive cell, in our DFT code (170 atoms): 19 s on one H200.", "HSE06 electron–phonon couplings with the band edges in our DFT code (170 atoms): 151 s on one H100.", "DD-r²SCAN in our DFT code: both charges' relaxations, the points of both curves, and the searches for lower electronic states (170 atoms): 276 s on one H100.", "DD-r²SCAN relaxation of the perfect supercell, and band edges in the primitive cell, in our DFT code (170 atoms): 17 s on one H200.", "HISS in our DFT code: both charges' relaxations, the points of both curves, and the searches for lower electronic states (170 atoms): 278 s on one H100.", "HISS relaxation of the perfect supercell, and band edges in the primitive cell, in our DFT code (170 atoms): 51 s on one H200.", "r²SCAN in our DFT code: both charges' relaxations, the points of both curves, and the searches for lower electronic states (170 atoms): 1,045 s on 32 vCPUs (AMD EPYC 9755).", "r²SCAN relaxation of the perfect supercell, and band edges in the primitive cell, in our DFT code (170 atoms): 20 s on 32 vCPUs (AMD EPYC)."]}